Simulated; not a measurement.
{"formula": "Ca2TiO4", "space_group": "Pnma", "property": "point defect", "of": {"defect": "Al on Ti's site"}, "method": {"name": "r²SCAN supercell at one k-point, searched from several starting structures in PBEsol, relaxed in VASP, given its energies by single points in our DFT code, corrected for its size, and set against HSE06's band edges", "program": "VASP 6.6.1 for the supercells' structures, with our DFT code for their energies, our DFT code for the band edges and the permittivity, and pydefect 0.10.1 for the correction", "known_error": "Twenty-four acceptors' levels were 0.26 eV from measured ones on average, and mostly too deep, and localised holes were up to 0.8 eV too deep; formation energies were 0.5 eV off for Schottky and Frenkel pairs, nearly all in halides, and a like calculation of neutral oxygen vacancies was 0.8 eV off. All those tests but the oxygen vacancies' had VASP's energies for the supercells, and not our DFT code's. The cells weren't relaxed again in our DFT code, which would usually change the energies only slightly. A capture's relaxation and emission peak are more sensitive to that."}, "notes": ["Charges from +1 to −1 were calculated, in a supercell of 112 atoms whose images lie 12.7 Å apart. There, at one mean-value k-point, away from Γ, VASP relaxed nine defect structures with PBEsol, and then, with r²SCAN, the best at each charge that the defect held. A relaxation stops, often at its first step in the second functional, once it is predicted to gain under 4 meV more in the first or 8 meV in the second, and that gain is counted. One that runs out of steps may have up to 50 meV left. The size correction (after Kumagai and Oba) uses a static permittivity of 8.2 to 8.6 by axis.", "Only the nearest neighbours are listed, so longer bonds may be left out. In such a compound of Ti, HSE06's gap may be too wide as well as too narrow, and the levels' depths err with it. The edges' error also passes into the formation energies of charged states, and of those with a shallow or localised carrier.", "The remaining notes are on the crystal's structure and ground state.", "In a wide-gap oxide of Ti, V, Nb, Ta, Mo or W, the gap in r²SCAN is typically 0 to 15% below the measured edge of absorption, by our tests."], "caution": "Some of these results are doubtful; see the notes after them.", "values": {"host_band_gap_eV": 5.83, "stable_charges": [0, -1], "further_charges_may_be_stable": true, "transition_levels": [{"charges": "0/-1", "above_valence_band_eV": 1.95, "below_conduction_band_eV": 3.88, "kind": "hole localised at the defect"}], "formation_energy_with_fermi_level_at_valence_band_top_eV": {"+1": null, "0": 1.18, "-1": 3.13}, "formation_energy_with_fermi_level_in_mid_gap_eV": 0.21, "growth_for_these_energies": {"favours_the_defect": "most", "chemical_potentials_from_elements_at_0_K_eV": {"Al": -6.82, "Ti": -8.63}, "in_equilibrium_with": ["O₂ gas at 1000 K and 1 bar", "solid CaO from the Materials Project", "solid Ca₃Al₂TiO₈ (structure by analogy)"]}, "unpaired_electrons": {"0": 1, "-1": 0}, "capture_of_a_carrier": {"charge_before": 0, "captures": "electron", "zero_phonon_line_eV": 3.88, "relaxation_energy_eV": 1.2, "mean_phonon_energy_meV": 59, "huang_rhys_factor": 20.5, "classical_barrier_to_nonradiative_capture_eV": 1.5, "emission_peak_if_radiative_eV": 2.68, "emission_width_at_300_K_eV": 0.69}}, "structure": {"cell": {"a": 11.356, "b": 6.754, "c": 5.39}, "sites": [["Ca", "4a", 0, 0, 0], ["Ca", "4c", 0.2223, 0.25, 0.4929], ["Ti", "4c", 0.4038, 0.25, 0.9351], ["O", "4c", 0.0479, 0.25, 0.7152], ["O", "4c", 0.4071, 0.25, 0.2755], ["O", "8d", 0.1633, 0.5397, 0.2802]], "relaxed_in": "r²SCAN", "starting_structure": "a guess, made by putting other elements into another crystal's structure, and relaxing or resizing it with learned potentials"}, "ground_state": {"method": "r²SCAN", "program": "our DFT code", "energy_above_hull_meV_per_atom": 0, "magnetic_order": "none"}, "notes_on_the_results": {"notes": ["Aligned by the mean electrostatic potential, HSE06's valence-band top lies 0.69 eV below r²SCAN's, and its conduction-band bottom 0.40 eV above r²SCAN's, whose gap is 4.74 eV with the supercell's settings. Unless it is said below, a deep level stays put while those edges move, so its depth changes by that edge's shift.", "The formation energies and levels are from single points in our DFT code with r²SCAN, at the same k-point, on the structures that VASP relaxed: the perfect cell's and the defect's at charges of +1, 0 and −1, and also as the trapped hole distorts it. The elements' energies are our DFT code's too, as the chemical potentials are. The structures, the spins, the orbitals that decide which states count and the relaxation that follows a capture are VASP's. So are r²SCAN's own gap and band edges above, and the energy by which the perfect crystal traps a carrier, which therefore compares only roughly with the energies here.", "At the level (0/−1) the hole is localised on a pair of O that were 2.77 Å apart. Its energy is taken from the orbital that it empties, in the distorted cell with that orbital filled, since r²SCAN would spread it out, and moves with the valence-band top from r²SCAN to HSE06. It isn't known whether the defect can turn positive, since no starting structure put a second hole into the first one's distortion.", "At a charge of −1, it has 4 O at 1.76 to 1.80 Å, where Ti had 4 O at 1.82 Å. At a charge of 0 the defect has the localised hole. It is shared by two O, which close from 2.77 to 2.50 Å and hold 58% and 33% of its orbital.", "At a charge of +1 it or the atoms near it can rearrange, but the best such structure that was found didn't come out stable: it has 4 O at 1.68 to 1.81 Å, where Ti had 4 O at 1.82 Å, and lies 0.4 Å off the site, and two O have formed a bond of 1.58 Å.", "At a charge of 0 the defect can capture an electron from the conduction-band bottom, which frees 3.88 eV. The atoms then move, by 2.2 amu^½ Å in mass-weighted distance, and give 1.20 eV to phonons, so the emission peaks at 2.68 eV. Of that relaxation, 0.31 eV is the correction for the cell's size, mostly for the ions' polarisation beyond it. The motion and its forces are only those within the cell. By the forces that set off that motion, the phonons' mean energy is 59 meV, and so the Huang–Rhys factor is 21. That makes the band 0.62 eV wide at half its height in the cold, and 0.69 eV at 300 K. The two states' parabolas cross 1.5 eV up, which is the classical barrier to capture without light. Any error in HSE06's gap passes into these energies. Stiff modes rule the phonons' mean energy, so the Huang–Rhys factor is a lower bound. The electron is taken from its band's edge, though by this method it first traps itself in this crystal, by 0.63 eV, which would lower the zero-phonon line by as much. In our tests in GaN, this method's emission peaks were 0.15 to 0.9 eV too low.", "By this method a hole also traps itself in the perfect crystal, by 0.49 eV, so no more than the rest of its depth binds it to the defect.", "O₂ is taken as no richer than at 1000 K and 1 bar, and all else is at 0 K. With the Fermi level less than 2.70 eV below the conduction-band bottom its energy is below zero, so it would form until it had pushed the Fermi level back.", "With two or more holes, this defect may have a lower structure than the search found, since two O atoms can then bond, and not every pair was tried. So the values that this is likeliest to change aren't given, and the others are for the structures that were found."]}, "run_times": {"this_property": ["Our DFT code, r²SCAN single point (28 atoms, 24 k-points): 15 s on 4 vCPUs (AMD EPYC).", "Our DFT code, HSE06 single point (28 atoms, 18 k-points): 84 s on 16 vCPUs (AMD EPYC).", "Our DFT code, r²SCAN single point with band energies (28 atoms, 64 k-points, bands at 4 k-points): 12 s on 16 vCPUs (AMD EPYC).", "Our DFT code, r²SCAN DFPT Γ-point phonons, permittivity and Born charges with their ground state (28 atoms, 24 k-points, further k-points of its own for the field's response): 58 s on 16 vCPUs (AMD EPYC).", "pydefect, finite-size charge corrections, 15 runs: 2 to 3 s each on 4 vCPUs (AMD EPYC), summing to 40 s.", "Our DFT code, r²SCAN single point, 5 runs (112 atoms, 1 k-point): from 54 s (charged cell) to 4.9 min (spin-polarised) on 4 vCPUs (Intel Xeon), summing to 15 min.", "Our DFT code, r²SCAN single point with band energies (28 atoms, 64 k-points, bands at 14 k-points): 70 s on 4 vCPUs (Intel Xeon).", "Its runs, timed or not, include those on the perfect crystal, and any on an element, but not those behind its hull of competing phases."]}}